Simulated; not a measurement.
{"formula": "RbBr", "space_group": "Fm-3m", "property": "the elastic constants, and the bulk, shear and Young's moduli, in a hybrid", "method": {"name": "small strains in a hybrid, starting from the crystal as relaxed in r²SCANh", "program": "dft", "run_in": "r²SCANh", "as_run": ["The DFT code strained the relaxed crystal in r²SCANh. Its stresses are corrected for a coarse k-mesh by runs of r²SCAN."], "in_general": "The crystal is strained slightly along each independent direction, in the hybrid that relaxed it and its own magnetic order. Each cell's atoms are relaxed on a coarse k-mesh, and r²SCAN's change of stress on a fine one corrects for that, except in a magnetic or correlated insulator, or where a strain nearly closes r²SCAN's gap. The moduli are Hill's means at 0 K. The DFT code relaxes the crystal and each strained cell's atoms, and gives the stresses. Our own scripts combine them and fit the constants."}, "notes": ["The DFT code strained the relaxed crystal in r²SCANh. Its stresses are corrected for a coarse k-mesh by runs of r²SCAN."], "caution": "Some of these results are doubtful; see the notes after them.", "structure": {"cell": {"a": 6.923}, "sites": [["Rb", "4a", 0, 0, 0], ["Br", "4b", 0.5, 0.5, 0.5]], "relaxed_in": "r²SCANh", "starting_structure": "a measured one from the Crystallography Open Database"}, "values": {"bulk_modulus_in_GPa": 14, "shear_modulus_in_GPa": 7, "Young's_modulus_in_GPa": 18}, "notes_on_the_results": {"notes": ["Elastic constants in GPa (atoms relaxed under strains of about 1%): C₁₁ = 34.3, C₁₂ = 3.9, C₄₄ = 4.0.", "A polycrystal, by Hill's mean: bulk modulus 14.0 GPa, shear modulus 7.1 GPa, Young's modulus 18.2 GPa, Poisson's ratio 0.28. The crystal is so anisotropic that the mean is only a rough guide, since Reuss's and Voigt's bounds put the shear modulus between 5.7 and 8.5 GPa.", "Held at the hybrid's lattice and not its own, and with its atoms relaxed, r²SCAN gives a bulk modulus of 14.1 GPa and a shear modulus of 7.1 GPa."]}, "run_times": {"this_calculation": ["r²SCAN relaxation in a fixed cell for the elastic constants, 3 runs (2 atoms, 6×6×6 k-mesh, 1 step): 3 s each on 4 vCPUs (AMD EPYC), summing to 9 s.", "r²SCANh relaxation in a fixed cell for the elastic constants, 2 runs (2 atoms, 4×4×4 k-mesh, 1 step): 15 s each on 16 vCPUs (AMD EPYC).", "r²SCAN single point for the elastic constants, 4 runs (2 atoms): from 1 s (4×4×4 k-mesh) to 4 s (6×6×6 k-mesh) on 4 vCPUs (AMD EPYC), summing to 12 s.", "Together these used 9.4 vCPU-minutes."]}}